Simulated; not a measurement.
{"formula": "Sc3AsP", "space_group": "Pmmn", "property": "orbital make-up of the electronic states", "method": {"name": "r²SCAN, with Löwdin's projections of the states", "program": "our DFT code", "known_error": "In our tests on 61 crystals, our DFT code and VASP agreed within 0.05 eV on a centre and 1 point on a share nine times in ten, but another choice of orbitals often changes a share by 10 to 60% of itself, and typically moves a centre by 0.1 eV, or by 0.3 for an early metal's d and 0.7 for a metal's p."}, "notes": ["Our DFT code projects the states on free atoms' orbitals, made orthogonal by Löwdin's method, and our own script averages over energy, so counts and shares are approximate.", "A shell's centre is the mean energy of the middle 80% of its filled states, over all its element's atoms, and its marks are the means around their 10% and 90% points. Its count includes its share of the bonds, so a formally empty shell has one too.", "Energies are from the Fermi level, and states are counted down to −17 eV. A shell may have gaps between its marks, so its centre is a mean and needn't be a level. Weight in a distant band can pull a mark far out, and the centre too.", "Densities of states are of both spins, and are converged to about 5%, except beside narrow peaks and in dips. Those at the Fermi level are averaged over about 0.1 eV, so beside a steep edge they take in its tail.", "The rest of the states lies in shells that aren't named, such as most elements' outer s, or in no orbital, as between the atoms. Most metals' empty p shells aren't projected on, so their neighbours' counts and shares take in part of that weight.", "The d shell of Sc is wide enough to take in part of the neighbours' states, so its weight in the filled states and at the Fermi level can be too high."], "caution": "The crystal's structure or ground state is in some doubt; see the notes after the results.", "structure": {"origin_choice": 2, "cell": {"a": 3.871, "b": 6.125, "c": 8.435}, "sites": [["Sc", "2a", 0.25, 0.25, 0.0711], ["Sc", "4e", 0.25, 0.0106, 0.67], ["As", "2b", 0.25, 0.75, 0.1537], ["P", "2a", 0.25, 0.25, 0.4056]], "relaxed_in": "r²SCAN", "starting_structure": "a calculated one from the Alexandria database"}, "values": {"filled_shells": {"Sc 3d": {"electrons_per_atom": 1.9, "centre_eV": -2.16, "lower_mark_eV": null, "upper_mark_eV": -0.2}, "As 4s": {"electrons_per_atom": 1.6, "centre_eV": -11.42, "lower_mark_eV": -11.9, "upper_mark_eV": -10.4}, "As 4p": {"electrons_per_atom": 4.1, "centre_eV": -3.4, "lower_mark_eV": -4.9, "upper_mark_eV": -2.4}, "P 3p": {"electrons_per_atom": 4.1, "centre_eV": -3.65, "lower_mark_eV": -4.9, "upper_mark_eV": -2.6}}, "states_at_the_fermi_level_per_eV_per_atom": 0.54, "mean_states_per_eV_per_atom_in_ranges_from_the_fermi_level": {"−1.5 to 0 eV": 0.4, "−0.3 to 0 eV": 0.61, "0 to 0.3 eV": 0.64, "0 to 1.5 eV": 0.77}, "shares_at_the_fermi_level_percent": {"Sc 3d": 88, "P 3p": 2, "As 4p": 2, "the rest": 8}, "states_at_the_fermi_level_per_eV_per_atom_of_its_element": {"Sc 3d": 0.79, "As 4s": 0.004, "As 4p": 0.047, "P 3p": 0.049}}, "ground_state": {"method": "r²SCAN", "program": "our DFT code", "energy_above_hull_meV_per_atom": 62, "magnetic_order": "antiferromagnetic"}, "notes_on_the_results": {"notes": ["Part of Sc 3d lies far down, among the s bands, which pull its lower mark down to −6.6 eV, so that isn't given as a value.", "Within 1.5 eV of the Fermi level the density of states, per eV and atom and averaged over about 0.1 eV, is highest (0.95) at +0.45 eV. Unaveraged, it is under 0.002, as in a gap or a very light band, from about −1.73 to −1.18 eV.", "The remaining notes are on the crystal's structure and ground state.", "The crystal's relaxation began in space group P2_1/m with 10 atoms in the primitive cell, and ended within 0.03 Å of the higher symmetry of space group Pmmn.", "DFT often gives a metal weak moments that the real one lacks, so this one's may not be real."]}, "run_times": {"this_property": ["Our DFT code, r²SCAN single point with density of states (20 atoms, 150 k-points, 792-point k-mesh for the density of states, spin-polarised): 5.4 min on 16 vCPUs (Intel Xeon)."]}}